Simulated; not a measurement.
{"material": "amorphous Sn₆₁In₃₉ oxide", "nominal_atomic_percent": {"In": 13.9, "O": 64.35, "Sn": 21.75}, "how_its_cells_were_made": "The learned potential PET-MAD-S 1.6 cooled 6 melts of about 101 atoms (starting temperature 3400 to 3800 K) at 75 to 240 K/ps, with its pressure corrected to DFT's, to 45% of their starting temperature, and then to 300 K in a few ps. VASP, in r²SCAN+rVV10 without spin, then relaxed each glass's atoms and volume at 0 K. Springs kept the hot anions from pairing. So fast a quench leaves more disorder than a real glass has, and the composition may really crystallise or unmix.", "cell": "Number 6 of 6. One cell's values scatter about the glass's.", "atoms_in_the_cell": {"In": 14, "O": 65, "Sn": 22}, "structure": {"method": "A learned potential's quench, last relaxed in r²SCAN+rVV10 by our DFT code.", "cubic_cell_side_angstrom": 10.909, "positions_angstrom": {"In": [[2.64, 2.52, 10.39], [5.61, 9.16, 9.53], [0.64, 4.92, 6.74], [6.45, 0.99, 3.89], [5.02, 3.32, 1.67], [10.67, 9.85, 6.69], [0.54, 9.92, 0.38], [9.1, 7.42, 1.35], [8.48, 4.11, 2.54], [8.12, 3.31, 7.47], [6.25, 4.19, 4.82], [6.3, 5.52, 10.23], [7.17, 1.85, 10.3], [3.3, 7.52, 0.36]], "O": [[7.09, 1.61, 5.83], [1.16, 2.83, 1.17], [7.05, 9.68, 7.68], [2.46, 7.58, 4.8], [0.56, 9.45, 4.65], [5.93, 0.2, 2.04], [3.22, 2.38, 8.22], [4.15, 1.92, 3.05], [5.29, 5.2, 3.22], [6.87, 7.37, 9.36], [4.31, 9.36, 0.35], [4.44, 1.67, 0.21], [0.58, 0.89, 7.19], [8.81, 1.85, 8.78], [2.08, 0.25, 1.31], [7.87, 10.42, 3.29], [10.57, 6.02, 8.24], [8.26, 4.89, 4.5], [4.72, 5.03, 8.73], [1.64, 9.27, 7.59], [1.49, 3.3, 5.79], [7.93, 6.85, 6.76], [6.74, 2.98, 3.14], [2.1, 6.3, 7.6], [4.02, 7.72, 9.16], [7.13, 8.41, 1.42], [5.12, 6.51, 0.77], [9.45, 9.38, 0.76], [9.57, 6.71, 10.43], [9.9, 3.51, 6.44], [9.72, 0.5, 5.38], [5.79, 10.19, 5.26], [1.77, 0.68, 9.53], [4.15, 5.4, 5.87], [1.15, 5.51, 10.71], [9.52, 3.72, 0.7], [1.17, 8.81, 2.18], [0.05, 5.77, 2.47], [4.58, 10.64, 8.22], [6.47, 4.33, 6.83], [1.5, 8.3, 10.4], [0.49, 3.43, 9.08], [10.46, 0.78, 10.73], [8.34, 4.87, 9.04], [7.72, 5.88, 1.78], [10.59, 0.17, 2.54], [7.13, 7.43, 4.33], [9.68, 7.89, 3.34], [4.7, 7.81, 3.58], [9.96, 2.79, 3.34], [10.06, 8.58, 8.32], [4.59, 2.71, 5.65], [10.89, 6.42, 5.29], [2.6, 6.56, 2.21], [6.48, 3.67, 0.18], [2.56, 4.39, 3.54], [8.96, 8.9, 5.63], [3.12, 10.84, 5.85], [3.38, 4.16, 0.66], [4.92, 8.05, 6.44], [6.18, 2.11, 8.36], [8.28, 1.4, 1.2], [3.5, 10.17, 3.3], [6.88, 10.67, 10.31], [1.44, 1.42, 4.14]], "Sn": [[9.58, 9.95, 3.95], [6.11, 0.44, 7.11], [7.68, 10.33, 1.23], [10.29, 4.83, 10.08], [6.17, 7.03, 2.45], [10.79, 1.56, 8.95], [10.27, 1.93, 1.49], [2.96, 2.65, 4.49], [1.56, 10.56, 3.19], [2.65, 0.24, 7.78], [4.07, 6.56, 7.55], [10.72, 2.2, 5.16], [3.63, 6.09, 4.0], [8.7, 7.01, 8.62], [0.83, 7.35, 3.52], [8.94, 6.7, 4.94], [4.09, 0.11, 1.42], [6.91, 8.55, 6.02], [3.93, 9.19, 4.98], [0.99, 7.64, 8.63], [1.65, 4.78, 1.6], [4.78, 3.4, 7.56]]}}, "density": {"method": "The volume that VASP's r²SCAN+rVV10 gave after the learned potential's quench.", "known_error": "It was 4% from the measured density (root mean square) in 45 oxide glasses and dense films.", "g_per_cm3": 6.73}, "thermal_conductivity": {"method": "Calculated by the harmonic theory of Allen and Feldman, in r²SCAN+rVV10 without spin, by our plane-wave PAW DFT code. That relaxed the cell's atoms again at its volume, to 0.003 eV/Å, and found its force constants by perturbation theory, at 500 eV and Γ. They were interpolated to 4×4×4 wavevectors, with the long-ranged forces of the Born charges. A mode's diffusivity sums its couplings to the others by the heat flux, and we gave that sum's delta function a Gaussian's standard deviation of 1.1 meV, which is four spacings of the lower half of the modes. The modes have Bose–Einstein statistics, and the structure is frozen at every temperature. Anharmonicity, the long free paths of sound waves, any electrons' heat and a film's interfaces are left out.", "known_error": "It usually reads low, and it failed its check on films. For about 55 bulk oxide glasses at room temperature, it gave a median 0.8 of the measured value, and 0.65 to 1.1 for eight in ten. About a quarter of those were measured as diffusivities, which we multiplied by our own heat capacities. For 19 oxide and nitride films the median was 0.8 too, but that range was 0.5 to 1.6, and it predicted the changes between one laboratory's films no better than assuming none. In–Zn and In–Ga–Zn oxides read 0.45 to 0.75, and no oxide of Hf or Zr could be checked. Other temperatures are nearly unchecked, and the cold values can be much lower still, as Si₃N₄'s was at 100 K.", "cautions": ["Some of these results are doubtful; see the notes after them."], "at_300_k_w_per_m_k": 0.798, "along_x_y_and_z_at_300_k_w_per_m_k": [0.822, 0.803, 0.769], "by_temperature_w_per_m_k": {"100 K": 0.446, "150 K": 0.584, "200 K": 0.681, "250 K": 0.75, "300 K": 0.798, "400 K": 0.858, "500 K": 0.89, "600 K": 0.91}, "notes_on_the_results": {"cautions": ["In this cell, some interpolated modes away from Γ are imaginary, and are left out."]}}, "dielectric_response": {"method": "Perturbation theory in r²SCAN+rVV10 by our DFT code, on a shifted 2×2×2 mesh, with the ions' part from the harmonic modes at Γ. One soft mode can dominate that part in a cell.", "known_error": "These weren't themselves checked against measurements. In 356 oxide cells both constants were a median 2% above those of a method in VASP, whose static constant erred by about 25% against measured oxides. That one was 1.6 to 1.8 times too high for five of nine films with much La or Zr, and only 0.4 to 0.6 of the four highest measured constants, those of Nb₂O₅, SrTa₂O₆, LaLuO₃ and a bismuth borate.", "electronic_dielectric_constant": 4.39, "static_dielectric_constant": 19.0, "mean_born_charges_e": {"In": 3.42, "O": -2.1, "Sn": 4.03}}, "notes_on_the_results": {"remarks": ["1 of the 6 melts showed Bragg peaks at first, and ended amorphous only when cooled again, faster."]}, "run_times": ["r²SCAN+rVV10 relaxation, perturbation theory with a field and Allen–Feldman sums in our DFT code (101 atoms): 670 s on 16 vCPUs (AMD EPYC)."]}